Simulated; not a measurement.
{"material": "rock-salt MgO with 2 Zn for Mg in 16 formula units, with its cations in a quasi-random order, stress-free", "wanted": "its permittivity, soft modes and gap, as a capacitor's dielectric", "series": ["rock-salt MgO with 2 M for Mg in 16 formula units, with its cations in a quasi-random order, stress-free: M changes", "rock-salt MgO with n times 1 Zn for Mg, with its cations in a quasi-random order, stress-free: the share changes", "rock-salt MO with 2 Zn for M in 16 formula units, with its cations in a quasi-random order, stress-free: M changes"], "method": "Plane-wave PAW DFT in VASP 6.6.1 (a patched build, r10), at 0 K and without spin, in a neutral periodic cell, Mg₁₄Zn₂O₁₆. It has a cutoff of 600 eV, mostly the GW potentials, a correction for Pulay stress, and 16 k-points, moved a quarter of a step off Γ. Its cations' order is the one in that cell whose pair correlations are nearest to a random alloy's. The learned potential PET-MAD searched for distortions from 34 shaken starts, and PBEsol relaxed its lowest minimum. Each functional relaxed the atoms and the lattice itself, and went on downhill wherever a vibration at Γ was unstable, alone or with a strain, whose stiffness was taken from the learned potential. So only distortions with this cell's period were tried. Force constants are by central differences: along all 93 directions in PBEsol, and along the soft and polar ones (5 in r²SCAN+rVV10 and 7 in the LDA) in the others, with PBEsol's between the rest. Optical permittivities and Born charges are by perturbation theory, which VASP doesn't have for meta-GGAs. So each permittivity that is labelled r²SCAN+rVV10 has that functional's structure and forces, but PBEsol's optical part and Born charges on that structure. For fields of 1 MV/cm, the atoms are relaxed at fixed strain under the field's forces on their zero-field Born charges, with the symmetry that the field leaves. Gaps are on a finer mesh through Γ. A hybrid's is for the r²SCAN+rVV10 structure, as PBEsol's gap there plus the hybrid's change from it on a coarse mesh. The dielectric-dependent hybrid is PBE0 with its share of exact exchange set to 1 over PBEsol's mean optical permittivity there. In r²SCAN+rVV10 the force on an atom of Zn has a numerical ripple as it crosses the real-space grid. That was measured by sliding the whole crystal rigidly, at one k-point, and taken off the force constants, though some of it remains in the structure and in the values in a field. ", "definitions": "Permittivities are relative and at fixed strain, for one domain with classical ions at 0 K, and have no part from moving walls, hopping defects or carriers. a, b and c are the conventional axes of the ideal rock-salt structure, as this cell deforms them. Where it shears them, values along a, b and c are along the three perpendicular directions that lie nearest to them. A mean is a third of the trace. A numerical range is for every force constant being 0.1 eV/Å² stiffer or softer, and a permittivity is given as over a value where a direction that carries a dipole is too flat to resolve. The permittivity between two fields is the change in electric displacement over the change in field, each applied to the relaxed cell. An axis's soft mode is the lowest transverse vibration that gives at least a tenth of the ions' permittivity along it, or else the one that gives most. Where several give about a tenth, a slight change in the forces can change which that is. A negative frequency is an imaginary one. A polar distortion is one that allows a polarisation which the ions on their ideal sites wouldn't, and may be only a dopant's off-centring. Shifts are from the nearest ideal sites, less the anions' mean shift. Their polarisation has no part from the electrons, and includes that of the atoms that move around a dopant or vacancy, which isn't ferroelectricity. Space groups hold within 0.012 Å, and coordinations are Hoppe's effective ones. A cell's framework is the bonds of the cations on Mg's sites, up to 1.3 times each one's mean length. The cell counts as its phase while it keeps most of the ideal framework's bonds, gains few others, and keeps roughly its shape, so it may be tilted, distorted, or rebuilt around a dopant.", "known_errors": ["Against measurements, where the first method is judged by marks that were set beforehand. In these checks alone, a cell with any polar distortion counts as having a 1/ε of 0, since none of the measured crystals is ferroelectric.", "1/ε of rock-salt oxides at room temperature, in r²SCAN+rVV10, PBEsol and the LDA: 4 values are off by a mean 20%, 32% and 29%, or with signs −18%, −32% and −27% (mark 20%). That passes.", "1/ε between undoped oxides or their axes, in r²SCAN+rVV10, PBEsol and the LDA: 20 changes are off by 23%, 24% and 26% of their mean size (mark 50%); the sign is right in 20, 20 and 20 of 20 (mark 80%). That passes. Scored again afterwards, with each polar cell's own permittivity: 20 changes are off by 24%, 26% and 26% of their mean size; the sign is right in 20, 19 and 20 of 20.", "1/ε with doping or alloying, in rutile, perovskites and MgO, where Al in rutile has only a sign, in r²SCAN+rVV10, PBEsol and the LDA: 7 changes are off by 132%, 122% and 136% of their mean size (mark 50%); the sign is right in 8, 5 and 7 of 10 (mark 80%). That misses. Scored again afterwards, with each polar cell's own permittivity: 7 changes are off by 62%, 72% and 63% of their mean size; the sign is right in 8, 6 and 7 of 10.", "The permittivity in a field has no check against measurements for such oxides.", "Undoped oxides' soft modes at room temperature, in r²SCAN+rVV10, PBEsol and the LDA: 11 values are off by a mean 17%, 27% and 15%, or with signs −14%, −27% and −9% (mark 15%). That misses.", "Undoped oxides' lattice constants at room temperature, in r²SCAN+rVV10, PBEsol and the LDA: 12 values are off by a mean 0.2%, 0.3% and 1.2%, or with signs −0.2%, −0.3% and −1.2% (mark 0.5%). That passes.", "Undoped oxides' optical permittivity, which for the first method is PBEsol's on its structure, in r²SCAN+rVV10, PBEsol and the LDA: 7 values are off by a mean 15%, 16% and 15%, or with signs 15%, 16% and 15% (mark 10%). That misses.", "Undoped oxides' gaps, mostly optical ones, in HSE06, the dielectric-dependent hybrid, r²SCAN+rVV10, PBEsol and the LDA: 18 values are off by a mean 8%, 6%, 29%, 42% and 40%, or with signs −2.6%, 3.0%, −29%, −42% and −40% (mark 10%); 11 changes are off by 38%, 20%, 38%, 48% and 43% of their mean size (mark 50%); the sign is right in 10, 11, 10, 9 and 10 of 11 (mark 80%). That passes.", "Measured films of about Mg₁₃Be₃O₁₆ have a permittivity of 18 (Lee and others), nearly twice MgO's, which this method misses: r²SCAN+rVV10 gives about 9.6, against MgO's 9.5.", "A finer k-mesh moved a soft mode's force constant by up to 0.1 eV/Å² in rutile, anatase and SrTiO₃, which is about 3% of a permittivity of 100, and 30% of one of 1,000. Equivalent axes can differ by as much. Four cases were repeated whole on finer meshes, which moved their gaps by under 1%.", "In the first 63 repeats in Quantum ESPRESSO, with other potentials, PBEsol's 1/ε differed by a median 3%. Soft crystals differed more: KTaO₃'s permittivity was about 330 here and 2,500 there, and BaO's 109 and 75.", "A doped cell is one arrangement, and not an average over them. So the arrangement, and the cell's shape, can decide the sign of a change, and of a trend with the share.", "The learned potential slightly favours polar forms. Of the first 135 cells that were searched again from another seed, two ended lower, by 1 and 4 meV per formula unit. "], "static_permittivity_along_a_b_c": {"r²SCAN+rVV10": [10.5, 10.5, 10.5], "PBEsol": [11.3, 11.4, 11.4], "LDA": [10.6, 10.6, 10.6]}, "mean_static_permittivity": {"r²SCAN+rVV10": 10.5, "PBEsol": 11.4, "LDA": 10.6}, "optical_permittivity_along_a_b_c": {"PBEsol on the r²SCAN+rVV10 structure": [3.36, 3.36, 3.36], "PBEsol": [3.38, 3.38, 3.38], "LDA": [3.3, 3.3, 3.3]}, "along c (the most polarisable axis in PBEsol)": {"static_permittivity's_numerical_range": {"r²SCAN+rVV10": [10.5, 10.6], "PBEsol": [11.3, 11.5], "LDA": [10.5, 10.6]}, "permittivity_between_fields_of_±1_MV_per_cm": {"r²SCAN+rVV10": 10.5, "PBEsol": 11.4, "LDA": 10.6}, "polarisation_gained_in_each_field_uC_per_cm2": {"r²SCAN+rVV10": [0.84, 0.84], "PBEsol": [0.92, 0.92], "LDA": [0.85, 0.85]}, "energy_stored_in_each_field_J_per_cm3": {"r²SCAN+rVV10": [0.42, 0.42], "PBEsol": [0.46, 0.46], "LDA": [0.42, 0.42]}}, "soft_mode_along_a_b_c_per_cm": {"r²SCAN+rVV10": [390, 387, 387], "PBEsol": [372, 369, 369], "LDA": [389, 401, 401]}, "its_share_of_the_ions'_permittivity": {"r²SCAN+rVV10": [0.14, 0.1, 0.1], "PBEsol": [0.29, 0.15, 0.15], "LDA": [0.14, 0.39, 0.39]}, "the_cell's_lowest_and_highest_optical_vibration_per_cm": {"PBEsol": [156, 573]}, "gap_eV": {"r²SCAN+rVV10": 4.82, "PBEsol": 3.85, "LDA": 4.2, "HSE06": 5.89, "dielectric-dependent hybrid": 7.14}, "dielectric-dependent_hybrid's_share_of_exact_exchange": 0.298, "space_group": {"r²SCAN+rVV10": "Fmmm", "PBEsol": "Fmmm", "LDA": "Fmmm"}, "a_b_c_A": {"r²SCAN+rVV10": [4.196, 4.197, 4.197], "PBEsol": [4.218, 4.218, 4.218], "LDA": [4.169, 4.169, 4.169]}, "angles_deg": {"r²SCAN+rVV10": [90.0, 90.0, 90.0], "PBEsol": [90.0, 90.0, 90.0], "LDA": [90.0, 90.0, 90.0]}, "volume_per_formula_unit_A3": {"r²SCAN+rVV10": 18.47, "PBEsol": 18.76, "LDA": 18.11}, "mean_polar_shift_of_Mg_along_a_b_c_A": {"r²SCAN+rVV10": [0.0, 0.0, 0.0], "PBEsol": [0.0, 0.0, 0.0], "LDA": [0.0, 0.0, 0.0]}, "what_explains_them_in_r²SCAN+rVV10": {"by_element": {"Zn": {"mean_bond_A": 2.124, "shortest_bond_A": 2.12, "coordination": 6.0, "largest_shift_A": 0.01, "mean_PBEsol_born_charge_along_a_b_c_e": [2.16, 2.17, 2.17]}, "Mg": {"mean_bond_A": 2.094, "shortest_bond_A": 2.072, "coordination": 6.0, "largest_shift_A": 0.0, "mean_PBEsol_born_charge_along_a_b_c_e": [1.99, 1.99, 1.99]}, "O": {"largest_shift_A": 0.03, "mean_PBEsol_born_charge_along_a_b_c_e": [-2.01, -2.01, -2.01]}}, "framework's_bonds": {"ideal": 96, "lost": 0, "new": 0}, "valence_edge": {"over_the_mean_potential_at_the_oxygen_cores_eV": 121.66, "elements'_shares": {"O": 0.81, "Zn": 0.17}}, "conduction_edge": {"over_the_mean_potential_at_the_oxygen_cores_eV": 126.48, "elements'_shares": {"O": 0.48, "Mg": 0.29, "Zn": 0.23}}}, "changes": {"from": "rock-salt MgO, stress-free", "1000 over the mean static permittivity": {"r²SCAN+rVV10": -10.6, "PBEsol": -11.1, "LDA": -11.7, "methods_agree_on_the_sign": "yes"}, "the permittivity between fields of ±1 MV/cm along the most polarisable axis": {"r²SCAN+rVV10": 1.03, "PBEsol": 1.3, "LDA": 1.2, "methods_agree_on_the_sign": "yes"}, "the gap, in eV": {"r²SCAN+rVV10": -0.93, "PBEsol": -0.8, "LDA": -0.84, "HSE06": -0.77, "dielectric-dependent hybrid": -0.97, "methods_agree_on_the_sign": "yes"}}, "r²SCAN+rVV10_structure": {"cell_A": [[4.196, 4.196, 4.196], [4.196, 4.197, -4.197], [-4.196, 4.197, -4.197]], "fractional_positions": {"Zn": "0.2500 0.9995 0.7495; 0.2500 0.2505 0.0005", "Mg": "0.9999 0.2501 0.2499; 0.0001 0.0000 0.0000; 0.9999 0.7501 0.7499; 0.0001 0.4999 0.5001; 0.4999 0.2500 0.7500; 0.2500 0.5001 0.2501; 0.2500 0.7499 0.4999; 0.5001 0.9999 0.5001; 0.7500 0.9999 0.2500; 0.7500 0.2501 0.5000; 0.7500 0.5000 0.7499; 0.4999 0.7501 0.2499; 0.5001 0.4999 0.0001; 0.7500 0.7500 0.0001", "O": "0.9969 0.0000 0.4969; 0.9943 0.2529 0.7471; 0.9969 0.5031 0.0000; 0.5057 0.9971 0.0029; 0.2500 0.9970 0.2531; 0.5000 0.5000 0.5000; 0.0000 0.7500 0.2500; 0.2500 0.5031 0.7470; 0.2500 0.2530 0.4969; 0.5031 0.2500 0.2531; 0.7500 0.0000 0.7500; 0.5031 0.7469 0.7500; 0.2500 0.7469 0.0030; 0.7500 0.5000 0.2500; 0.7500 0.2500 0.0000; 0.7500 0.7500 0.5000"}}, "run_times": ["a search with the learned potential PET-MAD, 4 runs (8 to 32 atoms): 26 to 75 s each on 16 vCPUs (AMD EPYC).", "PBEsol relaxation in VASP, 4 runs (32 atoms): 48 to 112 s each on 32 vCPUs (AMD EPYC).", "PBEsol forces on displaced atoms in VASP, 3 runs (32 atoms): 345 to 547 s each on 32 vCPUs (AMD EPYC, Intel Xeon).", "r²SCAN+rVV10 relaxation in VASP, 2 runs (32 atoms): 423 to 947 s each on 32 vCPUs (AMD EPYC).", "PBEsol permittivity and Born charges by perturbation theory in VASP, 2 runs (32 atoms): 538 to 616 s each on 32 vCPUs (AMD EPYC, Intel Xeon).", "r²SCAN+rVV10 forces on displaced atoms in VASP, 3 runs (32 atoms): 252 to 605 s each on 32 vCPUs (AMD EPYC, Intel Xeon).", "r²SCAN+rVV10 forces on a crystal that slides across the grid in VASP (32 atoms): 363 s on 16 vCPUs (AMD EPYC).", "r²SCAN+rVV10 relaxation under constant forces in VASP (32 atoms): 601 s on 32 vCPUs (AMD EPYC).", "r²SCAN+rVV10 levels on a fine mesh in VASP (32 atoms): 206 s on 32 vCPUs (AMD EPYC).", "PBEsol relaxation under constant forces in VASP (32 atoms): 150 s on 32 vCPUs (AMD EPYC).", "PBEsol levels on a fine mesh in VASP, 3 runs (32 atoms): 109 to 173 s each on 32 vCPUs (AMD EPYC, Intel Xeon).", "LDA relaxation in VASP, 2 runs (32 atoms): 45 to 134 s each on 32 vCPUs (AMD EPYC, Intel Xeon).", "LDA forces on displaced atoms in VASP, 3 runs (32 atoms): 100 to 245 s each on 32 vCPUs (Intel Xeon).", "LDA permittivity and Born charges by perturbation theory in VASP (32 atoms): 429 s on 32 vCPUs (Intel Xeon).", "LDA relaxation under constant forces in VASP (32 atoms): 94 s on 32 vCPUs (AMD EPYC).", "LDA levels on a fine mesh in VASP (32 atoms): 122 s on 32 vCPUs (AMD EPYC).", "HSE06 single point in VASP, 4 runs (8 to 32 atoms): 93 to 884 s each on 32 vCPUs (AMD EPYC, Intel Xeon).", "dielectric-dependent hybrid single point in VASP (32 atoms): 736 s on 32 vCPUs (AMD EPYC).", "PBEsol relaxation in VASP, 4 runs (8 to 16 atoms): 9 to 29 s each on 16 vCPUs (AMD EPYC, Intel Xeon).", "PBEsol forces on displaced atoms in VASP (16 atoms): 86 s on 16 vCPUs (AMD EPYC).", "r²SCAN+rVV10 relaxation in VASP, 2 runs (8 to 16 atoms): 81 to 439 s each on 16 vCPUs (AMD EPYC, Intel Xeon).", "PBEsol permittivity and Born charges by perturbation theory in VASP (16 atoms): 111 s on 16 vCPUs (Intel Xeon).", "r²SCAN+rVV10 forces on displaced atoms in VASP (16 atoms): 383 s on 16 vCPUs (AMD EPYC).", "LDA relaxation in VASP, 2 runs (8 to 16 atoms): 22 to 36 s each on 16 vCPUs (AMD EPYC, Intel Xeon).", "LDA forces on displaced atoms in VASP (16 atoms): 42 s on 16 vCPUs (AMD EPYC).", "PBEsol levels on a fine mesh in VASP, 2 runs (8 to 16 atoms): 38 to 85 s each on 16 vCPUs (AMD EPYC, Intel Xeon)."]}